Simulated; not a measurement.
{"formula": "Ag2F5", "space_group": "C2/m", "property": "magnetic ground state among collinear orders", "method": {"name": "r²SCAN", "program": "dft", "known_error": "On insulators without a U in our tests, it told rightly whether a magnet has a net moment or is an antiferromagnet in 124 of 135, missed measured ordered moments by 0.4 μB on average, and gave an order to 9 of 22 that really have none. Its competing phases and elements may have used any of our builds. Put on one zero, their energies agreed within 0.13 meV per atom in nine of ten, but about one magnetic run in fifty ended in another state."}, "notes": ["The moments are spins alone, and a site's is that within a sphere whose radius is about 0.4 of its atom's shortest bond.", "A label such as Ag3 counts that element's sites, in the structure's order."], "caution": "Some of these results are doubtful; see the notes after them.", "values": {"magnetic_order": "antiferromagnetic", "kind_of_order_is_decided_in_this_method": true, "net_moment_μB_per_formula_unit": 0.0, "site_moments_μB": {"Ag3": [0.38, -0.38], "F4": [0.04, -0.04]}, "list_of_orders": [{"order": "spins opposed in all of the Ag3–Ag3 pairs at 3.95 Å, none at 4.12 Å, all at 6.36 Å and all at 6.41 Å", "energy_meV_per_magnetic_atom": -1.2}, {"order": "the ground state's order (spins opposed in all of the Ag3–Ag3 pairs at 3.95 Å, none at 4.12 Å, none at 6.36 Å and all at 6.41 Å)", "energy_meV_per_magnetic_atom": -1.0}, {"order": "spins opposed in all of the Ag3–Ag3 pairs at 3.95 Å, all at 4.12 Å, all at 6.36 Å and none at 6.41 Å", "energy_meV_per_magnetic_atom": 0}, {"order": "spins opposed in all of the Ag3–Ag3 pairs at 3.95 Å, all at 4.12 Å, none at 6.36 Å and none at 6.41 Å", "energy_meV_per_magnetic_atom": 0.4}]}, "structure": {"cell": {"a": 7.89, "b": 12.717, "c": 4.899, "beta": 125.93}, "sites": [["Ag", "2a", 0, 0, 0], ["Ag", "2b", 0, 0.5, 0], ["Ag", "4f", 0.25, 0.25, 0.5], ["F", "4g", 0, 0.1532, 0], ["F", "4h", 0, 0.2863, 0.5], ["F", "4i", 0.2985, 0, 0.2865], ["F", "8j", 0.2166, 0.39, 0.2305]], "relaxed_in": "r²SCAN", "starting_structure": "a calculated one from the Alexandria database"}, "ground_state": {"method": "r²SCAN", "program": "dft", "energy_above_hull_meV_per_atom": 0}, "notes_on_the_results": {"notes": ["By their coarse meshes of k-points, the list's energies can be several meV off.", "The crystal's relaxation began in space group P-1 with 14 atoms in the primitive cell, and ended within 0.03 Å of the higher symmetry of space group C2/m.", "Spins are opposed in all of the Ag3–Ag3 pairs at 3.94 Å and in none at 4.11 Å. The pairs that F bridges at over 140° are Ag–F–Ag at 3.94 Å (154°), all opposed.", "This is the lowest state found from 14 collinear starts. The list's distances and energies, per magnetic atom, are from rougher runs with fewer k-points, on the structure relaxed from parallel spins. With the two compared states relaxed and with the full k-points, this state lies 1.5 meV per magnetic atom below the state that parallel spins led to. The order that is lowest in the list has no final run to set against this one, so the pattern of the opposed spins is in doubt. Some spins of a parallel start turned over by themselves, so there is no relaxed parallel state to compare with. The list leaves out the state without moments, which lies at +16.8. The atoms that count as magnetic here are half of the Ag.", "Without a U, the gap in r²SCAN of a compound with moments on an open d shell can be several times too narrow."]}}